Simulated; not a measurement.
{"formula": "RbDyO2", "space_group": "R-3m", "property": "point defect", "of": {"defect": "N on O's site"}, "method": {"name": "HSE06 supercell at one k-point, with the atoms held where r²SCAN left them after a search in PBEsol, and corrected for its size", "program": "VASP 6.6.1, with our DFT code for the band gap and the permittivities, and pydefect 0.10.1 for the correction"}, "notes": ["Charges from +3 to −1 were calculated, in a supercell of 48 atoms whose images lie 9.7 Å apart. There, at one mean-value k-point, away from Γ, VASP relaxed 20 defect structures with PBEsol, and then, with r²SCAN, the best at each charge that the defect held. A relaxation stops, often at its first step in the second functional, once it is predicted to gain under 4 meV more in the first or 8 meV in the second, and that gain is counted. One that runs out of steps may have up to 50 meV left. The size correction (after Kumagai and Oba) uses a static permittivity of 10.0 to 17.0 by axis.", "Each charge's spin was chosen at a k-point that splits degenerate levels, and in PBEsol unless another came close there, so a higher one may be the true one. Only the nearest neighbours are listed, so longer bonds may be left out.", "The remaining notes are on the crystal's structure and ground state.", "Dy is calculated as trivalent, with its 4f electrons held in the core, so their moment and levels are left out. Its PAW file is pslibrary's, regenerated with an added f projector that was set by agreement with VASP.", "The gap in r²SCAN is usually too narrow, but the 4f levels that are left out, above all Pr's and Tb's, can really lie inside a wide gap, and make the real one narrower still."], "caution": "Some of these results are doubtful; see the notes after them.", "structure": {"cell": {"a": 3.478, "c": 19.527}, "sites": [["Rb", "3a", 0, 0, 0], ["Dy", "3b", 0, 0, 0.5], ["O", "6c", 0, 0, 0.2253]], "relaxed_in": "r²SCAN", "starting_structure": "a measured one from the Crystallography Open Database"}, "values": {"host_band_gap_eV": 5.08, "stable_charges": [3, 2, 1, 0, -1], "transition_levels": [{"charges": "+3/+2", "above_valence_band_eV": 0.11, "below_conduction_band_eV": 4.97}, {"charges": "+2/+1", "above_valence_band_eV": 0.98, "below_conduction_band_eV": 4.09}, {"charges": "+1/0", "above_valence_band_eV": 1.39, "below_conduction_band_eV": 3.69}, {"charges": "0/-1", "above_valence_band_eV": 2.42, "below_conduction_band_eV": 2.66}]}, "ground_state": {"method": "r²SCAN", "program": "our DFT code", "energy_above_hull_meV_per_atom": 0, "magnetic_order_without_4f_moments": "none"}, "notes_on_the_results": {"notes": ["VASP then ran HSE06 on five of the defect's structures and on the perfect cell, with the atoms held. Those are the states that were stable in r²SCAN or might become so, and the hybrid hasn't tested any other charge. The valence-band top is the perfect cell's highest level, moved by r²SCAN's step from its k-point to the true top, and the gap of 5.1 eV is HSE06's by our DFT code. The 4f electrons of Dy are held in the core, so any band edge, level or trapping that they would bring is left out.", "As the Fermi level rises through the gap, the defect's charge goes from +3 to +2, then +1, then 0, then −1. (+3/+2) lies 0.11 eV above the valence-band top and 4.97 eV below the conduction-band bottom. (+2/+1) lies 0.98 eV above the valence-band top and 4.09 eV below the conduction-band bottom. (+1/0) lies 1.39 eV above the valence-band top and 3.69 eV below the conduction-band bottom. (0/−1) lies 2.42 eV above the valence-band top and 2.66 eV below the conduction-band bottom.", "Counting from the valence-band top, the study from r²SCAN's energies, in the same gap, has (+3/+2) at 0.21 eV; (+2/+1) at 0.61 eV; (+1/0) at 1.41 eV; (0/−1) at 2.43 eV.", "At a charge of −1, it has 3 Dy at 2.26 Å and 3 Rb at 2.91 Å, where O had 3 Dy at 2.31 Å and 3 Rb at 2.91 Å. At a charge of 0, with one unpaired electron and 74% of the atoms' spin on one N, it has 3 Dy at 2.36 to 2.40 Å and 3 Rb at 2.89 Å, where O had 3 Dy at 2.31 Å and 3 Rb at 2.91 Å. At a charge of +1, with two unpaired electrons and 77% of the atoms' spin on one N, it has 3 Dy at 2.47 to 2.55 Å, 3 Rb at 2.88 to 2.94 Å and 1 O at 3.00 Å, where O had 3 Dy at 2.31 Å, 3 Rb at 2.91 Å and 1 O at 3.04 Å. At a charge of +2, with one unpaired electron and 62% of the atoms' spin on one N, it has 1 O at 1.43 Å, 2 Dy at 2.32 Å and 1 Rb at 2.96 Å, where O had 3 Dy at 2.31 Å and 3 Rb at 2.91 Å (of which 2 Rb are now 3.37 Å away and 1 Dy is now 2.65 Å away), and lies 0.6 Å off the site, and one O atom has moved 1.1 Å towards the defect's site. At a charge of +3, it has 1 O at 1.31 Å and 2 Dy at 2.19 Å, where O had 3 Dy at 2.31 Å and 3 Rb at 2.91 Å (of which 3 Rb are now 3.54 to 4.30 Å away and 1 Dy is now 3.08 Å away), and lies 1.5 Å off the site.", "At a charge of +3, HSE06 leaves a force of 1.7 eV/Å, net of any in the perfect cell, on an atom, so that state might gain up to some tenths of an eV by relaxing.", "That near the valence-band top, and at so high a charge, (+3/+2) may not lie in the gap at all, given the error of the correction for the cell's size.", "In the study in r²SCAN, the last hole at a charge of +3 and +2 is bound hardly more deeply, if at all, than one that traps itself in the perfect crystal, which gains 0.49 eV with its self-interaction avoided. So it may belong or pass to the host, and those charges may not be stable. HSE06 often makes so wide a gap too narrow, by a few tenths of an eV or, in the widest, by over 2 eV, so levels may lie further from one edge or both than is given, and one just inside the true gap may be missed.", "Another form of this crystal is 2 meV per atom lower, so this one may be unstable to a distortion that this supercell can't hold."], "on_the_method": {"known_error": "Only two deep acceptors' levels were checked, which were 0.06 and 0.13 eV deeper than measured."}}, "run_times": {"this_property": ["Our DFT code, r²SCAN single point (4 atoms, 196 k-points): 5 s on 4 vCPUs (AMD EPYC).", "Our DFT code, HSE06 single point with band energies (4 atoms, 81 k-points, bands at 2 k-points): 19 s on 16 vCPUs (AMD EPYC).", "Our DFT code, r²SCAN single point with band energies (4 atoms, 432 k-points, bands at 4 k-points): 7 s on 4 vCPUs (AMD EPYC).", "Our DFT code, r²SCAN DFPT Γ-point phonons, permittivity and Born charges with their ground state (4 atoms, 196 k-points, 256-point k-mesh for the field's response in a reduced basis, 672-point k-mesh for the sum of the electric susceptibility): 99 s on 4 vCPUs (Intel Xeon 6975P-C).", "pydefect, finite-size charge corrections, 27 runs: 2 to 3 s each on 4 vCPUs, summing to 68 s.", "Its runs, timed or not, include those on the perfect crystal, and the semilocal search for the defect's structures."]}}